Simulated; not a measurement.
{"formula": "CsB9H14", "space_group": "P-1", "property": "band gap", "method": {"name": "HSE06, without phonons or spin–orbit coupling, but for the values that name the coupling", "program": "dft"}, "notes": ["HSE06's band edges were sought on its k-mesh, at points where the ground state's bands lie at or near their edges, and where its own levels pointed to a narrower gap. So a place that symmetry doesn't fix is usually taken from those bands, and is only rough.", "Coordinates of k are in the reciprocal axes of the conventional cell."], "values": {"band_gap_eV": 4.72, "gap_type": "indirect, but nearly direct", "valence_top_at": "near k = (0.46, −0.1, 0.58)", "conduction_bottom_at": "zone-boundary point k = (0.5, 0.5, 0)", "least_direct_gap_eV": 4.74, "least_direct_gap_at": "zone-boundary point k = (0.5, 0.5, 0)", "band_gap_with_spin_orbit_eV": 4.72}, "structure": {"cell": {"a": 5.717, "b": 8.786, "c": 9.808, "alpha": 87.53, "beta": 83.55, "gamma": 81.73}, "sites": [["Cs", "2i", 0.0887, 0.2814, 0.2844], ["B", "2i", 0.1127, 0.1405, 0.7712], ["B", "2i", 0.1391, 0.3148, 0.8521], ["B", "2i", 0.177, 0.3044, 0.6691], ["B", "2i", 0.2571, 0.1292, 0.9183], ["B", "2i", 0.2838, 0.1142, 0.6148], ["B", "2i", 0.3508, 0.9951, 0.7698], ["B", "2i", 0.3819, 0.3851, 0.7531], ["B", "2i", 0.4062, 0.296, 0.9179], ["B", "2i", 0.4655, 0.2757, 0.5813], ["H", "2i", 0.0305, 0.6058, 0.0946], ["H", "2i", 0.0782, 0.9013, 0.2215], ["H", "2i", 0.1806, 0.0809, 1.0268], ["H", "2i", 0.0342, 0.3855, 0.6084], ["H", "2i", 0.199, 0.0683, 0.5213], ["H", "2i", 0.2959, 0.8679, 0.785], ["H", "2i", 0.3385, 0.7318, 0.3821], ["H", "2i", 0.4505, 0.3592, 0.0145], ["H", "2i", 0.4166, 0.5158, 0.7409], ["H", "2i", 0.4303, 0.688, 0.1827], ["H", "2i", 0.4604, 0.3369, 0.4699], ["H", "2i", 0.4401, 0.0028, 0.2321], ["H", "2i", 0.5081, 0.1192, 0.5806], ["H", "2i", 0.482, 0.1473, 0.9281]], "relaxed_in": "r²SCAN", "starting_structure": "a measured one from the Crystallography Open Database"}, "ground_state": {"method": "r²SCAN", "program": "dft", "energy_above_hull_meV_per_atom": 71, "band_gap_eV": 4.06, "magnetic_order": "none"}, "notes_on_the_results": {"notes": ["Spin–orbit coupling doesn't change the gap in r²SCAN on this structure, and so is taken not to change HSE06's."], "on_the_method": {"known_error": "In our tests on crystals other than halides to which it gave 4 to 6 eV, HSE06 missed 14 measured band gaps by 0.4 eV on average, nearly always too narrow, and 28 edges of absorption by as much, either way."}}, "run_times": {"this_property": ["HSE06 single point with band energies (48 atoms, 12 k-points, bands at 6 k-points): 30 s on 16 vCPUs (AMD EPYC).", "r²SCAN+SOC single point with band energies (48 atoms, 24 k-points, with a search for the band edges over many further k-points): 22 s on 16 vCPUs (AMD EPYC).", "Together these used 14 vCPU-minutes.", "Of these, the runs added for a study of the band edges with spin–orbit coupling (methods run: r²SCAN+SOC) used 5.9 vCPU-minutes.", "A calculation may also rest on runs that weren't added for it."]}}